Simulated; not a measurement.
{"formula": "TiPd5Zn4", "space_group": "P4/mmm", "property": "altermagnetism and spin splitting", "method": {"name": "r²SCAN", "program": "dft", "known_error": "Its classing of a given order agreed with a second analysis for all 137 antiferromagnets in our tests, so it is as sure as the calculated order and structure."}, "notes": ["The remaining notes are on the crystal's structure and ground state.", "r²SCAN can give a metal moments that are too large, or that the real one lacks, and can choose the wrong order."], "caution": "The crystal's structure or ground state is in some doubt; see the notes after the results.", "values": {"is_altermagnet": false, "largest_spin_moment_within_a_sphere_μB": 0.62}, "structure": {"cell": {"a": 2.88, "c": 17.155}, "sites": [["Ti", "1a", 0, 0, 0], ["Pd", "1d", 0.5, 0.5, 0.5], ["Pd", "2h", 0.5, 0.5, 0.1086], ["Pd", "2h", 0.5, 0.5, 0.3046], ["Zn", "2g", 0, 0, 0.2072], ["Zn", "2g", 0, 0, 0.4024]], "relaxed_in": "r²SCAN", "starting_structure": "a calculated one from the Alexandria database"}, "ground_state": {"method": "r²SCAN", "program": "dft", "energy_above_hull_meV_per_atom": 17, "magnetic_order": "antiferromagnetic", "kind_of_order_is_decided_in_this_method": false}, "notes_on_the_results": {"notes": ["In the calculated order, spins are parallel out to 16.79 Å, and opposed in all of the Ti–Ti pairs at 17.16 Å and in none at 17.28 Å. The real crystal's pattern can be another.", "It isn't an altermagnet, since a translation takes one spin's atoms to the other's, which makes the two spins' bands the same at every k-point. None of the orders that were searched is one.", "The remaining notes are on the crystal's structure and ground state.", "The magnetic order is undecided, since the lowest states are too close to rank with confidence."]}}